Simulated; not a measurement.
{"formula": "La4AuZn", "space_group": "Pnma", "property": "relaxed structure and formation energy", "method": {"name": "r²SCAN", "program": "our DFT code", "known_error": "On alloys and other crystals with few anions or none in our tests, it missed measured formation enthalpies by 0.05 eV per atom and volumes by 1.5% on average. Its competing phases and elements may have used any of our builds. Put on one zero, their energies agreed within 0.13 meV per atom in nine of ten, but about one magnetic run in fifty ended in another state."}, "notes": ["A learned potential took the relaxation's first steps, and DFT finished it. No distortion of lower symmetry was looked for, except any that an order of spins or orbitals brings, so the crystal may be unstable against one.", "The values with spin–orbit coupling rest on a further run, with no atom moved and the spins started along c. All the others leave it out. In our tests on six compounds, our DFT code and VASP differed by 0.01 eV per atom on average in the coupling's effect on the formation energy.", "The hull is built from a list of measured and predicted phases of these elements, in the same method. Most of those were relaxed by a learned potential and then loosely by DFT, which in a few left the potential's cell as it was.", "In our tests the cohesive energies of 22 transition metals missed by 0.4 eV per atom on average, and a compound carries its elements' errors in proportion.", "The states at the Fermi level are averaged over about 0.1 eV.", "A label such as La1 counts that element's sites, in the structure's order.", "The formation energy is relative to double hcp La, fcc Au and hcp Zn.", "Our list of phases has no other structure of this formula, so none was compared."], "caution": "Some of these results are doubtful; see the notes after them.", "values": {"formation_energy_eV_per_atom": -0.396, "energy_above_hull_meV_per_atom": 41, "cohesive_energy_eV_per_atom": 3.83, "band_gap_eV": 0.0, "states_at_fermi_level_per_eV_per_atom": 0.99, "unenhanced_sommerfeld_coefficient_mJ_per_K2_per_mol_of_atoms": 2.33, "density_g_per_cm3": 7.37, "volume_Å3_per_atom": 30.73, "magnetic_order": "ferromagnetic", "kind_of_order_is_decided_in_this_method": false, "net_moment_μB_per_formula_unit": 0.49, "formation_energy_with_spin_orbit_eV_per_atom": -0.409, "band_gap_with_spin_orbit_eV": 0.0, "states_at_fermi_level_with_spin_orbit_per_eV_per_atom": 0.98, "dimensions_of_bonding": 3, "is_polar": false, "nearest_neighbours_Å": {"La–Au": 2.96, "La–Zn": 2.97}, "neighbours": {"La1": "1 Au at 2.96 Å, 3 Zn (1 at 2.97 and 2 at 3.45 Å) and 7 La at 3.57 to 3.79 Å", "La2": "1 Zn at 3.18 Å, 4 Au (2 at 3.35 and 2 at 3.61 Å) and 6 La (2 at 3.65, 2 at 3.70 and 2 at 3.78 Å)", "La3": "2 Au at 2.98 and 2.99 Å, 2 Zn at 3.11 Å and 8 La at 3.65 to 4.01 Å [distorted cuboctahedron]", "La4": "3 Zn (1 at 3.20 and 2 at 3.54 Å), 2 Au at 3.49 Å and 7 La at 3.59 to 4.01 Å", "Au": "9 La (3 at 2.96 to 2.99 and 6 at 3.35 to 3.61 Å)", "Zn": "9 La at 2.97 to 3.54 Å"}, "lowest_mixture_of_other_formulas": [{"formula": "La2Au", "space_group": "Pnma", "share_of_atoms": 0.5, "formation_energy_eV_per_atom": -0.632, "structure_is_from": "the Materials Project"}, {"formula": "La2Zn", "space_group": "I4/mmm", "share_of_atoms": 0.5, "formation_energy_eV_per_atom": -0.242, "structure_is_by_analogy": true}], "energy_above_that_mixture_meV_per_atom": 41}, "structure": {"cell": {"a": 8.252, "b": 4.89, "c": 18.275}, "sites": [["La", "4c", 0.0497, 0.25, 0.0677], ["La", "4c", 0.0351, 0.25, 0.7853], ["La", "4c", 0.1377, 0.25, 0.3405], ["La", "4c", 0.1321, 0.25, 0.5602], ["Au", "4c", 0.2827, 0.25, 0.191], ["Zn", "4c", 0.2453, 0.25, 0.9313]], "relaxed_in": "r²SCAN", "before_relaxation": {"source": "a calculated one from the Alexandria database", "space_group": "Pnma", "cell": {"a": 8.418, "b": 4.882, "c": 17.843}, "sites": [["La", "4c", 0.0191, 0.25, 0.0791], ["La", "4c", 0.0614, 0.25, 0.7776], ["La", "4c", 0.1108, 0.25, 0.3554], ["La", "4c", 0.1588, 0.25, 0.5617], ["Au", "4c", 0.2638, 0.25, 0.2002], ["Zn", "4c", 0.2498, 0.25, 0.9428]]}}, "notes_on_the_results": {"notes": ["The magnetic order is undecided, since a rougher run with opposed spins, which are slight within the atomic spheres, ended near or below parallel spins and wasn't followed up. DFT often gives a metal weak moments that the real one lacks, so this one's may not be real."]}, "run_times": {"relaxation_and_ground_state": ["The learned potential PET-MAD, first guess at the structure, which DFT may not use (24 atoms): 10 s on 4 vCPUs (AMD EPYC).", "Our DFT code, r²SCAN single point, 2 runs (24 atoms): 70 s (48 k-points, light settings) and 2.6 min (12 k-points, spin-polarised) on 4 vCPUs (Intel Xeon).", "Our DFT code, r²SCAN single point, 13 runs: from 40 s (24 atoms, 120 k-points) to 7.7 min (24 atoms, 48 k-points, spin-polarised, light settings) on 16 vCPUs (Intel Xeon), summing to 34 min.", "Our DFT code, r²SCAN relaxation (24 atoms, 64 k-points, spin-polarised, 10 steps): 8.1 min on 16 vCPUs (Intel Xeon).", "Our DFT code, r²SCAN single point with band energies (24 atoms, 120 k-points, bands at 94 k-points, spin-polarised): 11 min on 16 vCPUs (Intel Xeon).", "Our DFT code, r²SCAN single point with density of states (24 atoms, 24 k-points, 192-point k-mesh for the density of states, spin-polarised): 1.9 min on 16 vCPUs (Intel Xeon).", "Our DFT code, r²SCAN+SOC single point with density of states (24 atoms, 24 k-points, 192-point k-mesh for the density of states): 13 min on 16 vCPUs (Intel Xeon).", "Together these used 18 vCPU-hours."]}}